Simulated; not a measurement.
{"formula": "TbSF", "space_group": "P4/nmm", "property": "band gap under pressure", "method": {"name": "r²SCAN, from cells of slightly less and more volume with the shape and atoms relaxed, at 0 K", "program": "our DFT code", "known_error": "In our tests of r²SCAN on nine mostly stiff crystals without moments, the gap's dE/d ln V was on average 1.0 eV from the measured one and its dE/dP 7 meV per GPa, though a soft crystal's error per GPa can be many times that; none of those tests used our PAW files with 4f in the core."}, "notes": ["With 4f held in the core, the band edges are those of the other electrons, and the real crystal may have a 4f level between them.", "The remaining notes are on the crystal's structure and ground state.", "Tb is calculated as trivalent, with its 4f electrons held in the core, so their moment and levels are left out. Its PAW file is pslibrary's, regenerated with an added f projector that was set by agreement with VASP.", "Tb's filled 4f level can really lie above the anions' bands, and narrow the gap greatly.", "The gap in r²SCAN is typically 20 to 30% too narrow, by our tests."], "structure": {"origin_choice": 2, "cell": {"a": 3.791, "c": 6.813}, "sites": [["Tb", "2c", 0.25, 0.25, 0.2265], ["S", "2c", 0.25, 0.25, 0.6459], ["F", "2a", 0.75, 0.25, 0]], "relaxed_in": "r²SCAN", "starting_structure": "a measured one from the Crystallography Open Database"}, "values": {"gap_slope_with_pressure_meV_per_GPa": -24.2, "gap_slope_with_log_volume_eV": 2.84, "least_direct_gap_slope_with_log_volume_eV": 2.84, "hydrostatic_bulk_modulus_GPa": 117}, "ground_state": {"method": "r²SCAN", "program": "our DFT code", "energy_above_hull_meV_per_atom": 0, "band_gap_eV": 1.68, "magnetic_order_without_4f_moments": "none"}, "notes_on_the_results": {"notes": ["With 2% less and more volume (steps of 0.02 in ln V), and the shape and atoms relaxed, the pressure changes by +2.45 and −2.24 GPa, which is a bulk modulus of 117 GPa. Each 1% of volume changes a by 0.32% and c by 0.37%.", "The r²SCAN gap changes by −58 meV when squeezed and by +55 meV when stretched, so dE/d ln V is 2.84 eV and dE/dP is −24.2 meV per GPa.", "The gap stays direct, so the least direct gap has nearly the same slope."]}, "run_times": {"this_property": ["Our DFT code, r²SCAN relaxation in a fixed cell, 5 runs (6 atoms, 384 k-points): from 9 s (2 steps) to 12 s (4 steps) on 4 vCPUs (AMD EPYC), summing to 52 s.", "Our DFT code, r²SCAN single point with band energies, 3 runs (6 atoms, 100 k-points, bands at 43 k-points): 6 to 7 s each on 4 vCPUs (AMD EPYC), summing to 20 s.", "Together these used 4.8 vCPU-minutes."]}}